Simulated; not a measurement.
{"formula": "PdIr3Se8", "space_group": "C2/m", "property": "plasma frequency and Fermi velocity", "method": {"name": "r²SCAN+rVV10", "program": "The DFT code and BoltzTraP2 26.3.1", "known_error": "In our tests on 28 metals, its plasma frequencies missed the measured ones by 13% in the median and were mostly too high, most of all in the magnets Fe and FeSn, at 1.7 and 2.6 times the measured."}, "notes": ["BoltzTraP2 interpolated the bands from 686 irreducible k-points. The sums over the Fermi surface are at 300 K, without spin–orbit coupling. The plasma frequency is Drude's, unscreened. All electrons are taken to have one mean free path λ, which isn't calculated. Correlations that make electrons heavier are left out."], "values": {"plasma_frequency_eV": 3.48, "rms_fermi_velocity_1e5_m_per_s": 4.63, "resistivity_times_mean_free_path_1e-16_ohm_m2": 20.2, "lowest_plasma_frequency_eV": 2.85, "highest_plasma_frequency_eV": 3.84, "resistivity_times_mean_free_path_along_best_axis_1e-16_ohm_m2": 17.8, "resistivity_times_mean_free_path_along_worst_axis_1e-16_ohm_m2": 27.3}, "structure": {"cell": {"a": 10.093, "b": 7.388, "c": 8.125, "beta": 128.06}, "sites": [["Pd", "2a", 0, 0, 0], ["Ir", "2b", 0, 0.5, 0], ["Ir", "4f", 0.25, 0.25, 0.5], ["Se", "4i", 0.0414, 0, 0.3414], ["Se", "4i", 0.4594, 0, 0.6644], ["Se", "8j", 0.2114, 0.2536, 0.1684]], "relaxed_in": "r²SCAN+rVV10", "starting_structure": "a calculated one from the Alexandria database"}, "ground_state": {"method": "r²SCAN+rVV10", "program": "dft", "energy_above_hull_meV_per_atom": 49, "magnetic_order": "none"}, "notes_on_the_results": {"notes": ["The plasma frequency is 3.84 eV along b, 3.68 at 7° from the normal to the ab plane and 2.85 at 7° from a, with a root mean square of 3.48. On their own k-mesh, these sums have 0.43 states per eV and atom at the Fermi level.", "The resistivity times λ is 17.8 × 10⁻¹⁶ Ω m² along b, 17.9 at 7° from the normal to the ab plane and 27.3 at 7° from a, with a harmonic mean of 20.2."]}, "run_times": {"this_property": ["r²SCAN+rVV10 single point with band energies, 5 runs (12 atoms, 189 k-points): from 17 s (bands at 97 k-points) to 44 s (bands at 320 k-points) on 16 vCPUs (AMD EPYC), summing to 2.4 min.", "BoltzTraP2, band interpolation and Boltzmann transport, 3 runs (12 atoms): from 5 s (5 bands, 97 irreducible k-points) to 6 s (6 bands, 686 irreducible k-points) on 4 vCPUs (Intel Xeon), summing to 17 s.", "Together these used 40 vCPU-minutes."]}}